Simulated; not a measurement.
{"formula": "C8H6CdClN3O3S", "space_group": "P2_1", "property": "electric field gradients and quadrupole couplings", "method": {"name": "r²SCAN+rVV10", "program": "dft", "known_error": "In our tests on 74 crystals, 83 quadrupole couplings of various elements lay typically 10% from the measured ones, and within 25% four times in five, though small ones can be far off."}, "notes": ["The gradients are for atoms at rest. Vzz is the tensor's principal value of largest size. A coupling is the size of eQVzz/h, for the isotope's tabulated quadrupole moment Q (Stone, IAEA, INDC(NDS)-0833, 2021). A site's number counts its element's sites in the structure's order.", "Our tests had no ²H, and no ¹⁴N in a molecule. Where water or a CH₃, NH₃ or NH₄ group turns, a measured coupling is an average, and can be far smaller.", "The remaining notes are on the crystal's structure and ground state.", "The gap in r²SCAN+rVV10 is typically 20 to 30% too narrow, by our tests."], "caution": "Some of these results are doubtful; see the notes after them.", "values": {"sites": {"Cd": {"Vzz_1e21_V_per_m2": 7.75, "asymmetry": 0.6}, "C1": {"Vzz_1e21_V_per_m2": 2.92, "asymmetry": 0.12}, "C2": {"Vzz_1e21_V_per_m2": -2.15, "asymmetry": 0.75}, "C3": {"Vzz_1e21_V_per_m2": 3.07, "asymmetry": 0.22}, "C4": {"Vzz_1e21_V_per_m2": 3.07, "asymmetry": 0.15}, "C5": {"Vzz_1e21_V_per_m2": -3.17, "asymmetry": 0.59}, "C6": {"Vzz_1e21_V_per_m2": 2.89, "asymmetry": 0.18}, "C7": {"Vzz_1e21_V_per_m2": -2.82, "asymmetry": 0.15}, "C8": {"Vzz_1e21_V_per_m2": -2.84, "asymmetry": 0.16}, "O1": {"Vzz_1e21_V_per_m2": 13.1, "asymmetry": 0.08, "isotope": "17O", "quadrupole_coupling_size_MHz": 8.11, "highest_NQR_line_MHz": 2.43}, "O2": {"Vzz_1e21_V_per_m2": 12.6, "asymmetry": 0.09, "isotope": "17O", "quadrupole_coupling_size_MHz": 7.83, "highest_NQR_line_MHz": 2.34}, "O3": {"Vzz_1e21_V_per_m2": 11.8, "asymmetry": 0.05, "isotope": "17O", "quadrupole_coupling_size_MHz": 7.32, "highest_NQR_line_MHz": 2.19}, "N1": {"Vzz_1e21_V_per_m2": -7.08, "asymmetry": 0.88, "isotope": "14N", "quadrupole_coupling_size_MHz": 3.5, "highest_NQR_line_MHz": 3.4}, "N2": {"Vzz_1e21_V_per_m2": -6.73, "asymmetry": 0.95, "isotope": "14N", "quadrupole_coupling_size_MHz": 3.33, "highest_NQR_line_MHz": 3.28}, "N3": {"Vzz_1e21_V_per_m2": -4.93, "asymmetry": 0.08, "isotope": "14N", "quadrupole_coupling_size_MHz": 2.44, "highest_NQR_line_MHz": 1.88}, "H1": {"Vzz_1e21_V_per_m2": 2.85, "asymmetry": 0.08, "isotope": "2H", "quadrupole_coupling_size_MHz": 0.197, "highest_NQR_line_MHz": 0.151}, "H2": {"Vzz_1e21_V_per_m2": 2.88, "asymmetry": 0.05, "isotope": "2H", "quadrupole_coupling_size_MHz": 0.199, "highest_NQR_line_MHz": 0.152}, "H3": {"Vzz_1e21_V_per_m2": 2.85, "asymmetry": 0.06, "isotope": "2H", "quadrupole_coupling_size_MHz": 0.197, "highest_NQR_line_MHz": 0.15}, "H4": {"Vzz_1e21_V_per_m2": 2.68, "asymmetry": 0.09, "isotope": "2H", "quadrupole_coupling_size_MHz": 0.185, "highest_NQR_line_MHz": 0.143}, "H5": {"Vzz_1e21_V_per_m2": 2.63, "asymmetry": 0.09, "isotope": "2H", "quadrupole_coupling_size_MHz": 0.182, "highest_NQR_line_MHz": 0.14}, "H6": {"Vzz_1e21_V_per_m2": 2.85, "asymmetry": 0.06, "isotope": "2H", "quadrupole_coupling_size_MHz": 0.197, "highest_NQR_line_MHz": 0.151}, "S": {"Vzz_1e21_V_per_m2": 1.45, "asymmetry": 0.51, "isotope": "33S", "quadrupole_coupling_size_MHz": 2.44, "highest_NQR_line_MHz": 1.27}, "Cl": {"Vzz_1e21_V_per_m2": -7.16, "asymmetry": 0.28, "Vzz_axis": "along c", "isotope": "35Cl", "quadrupole_coupling_size_MHz": 14.1, "highest_NQR_line_MHz": 7.16}}}, "structure": {"cell": {"a": 6.55, "b": 7.757, "c": 10.353, "beta": 99.32}, "sites": [["Cd", "2a", 0.0141, 0.0004, 0.4935], ["C", "2a", 0.0299, 0.7918, 0.9763], ["C", "2a", 0.0219, 0.247, 0.903], ["C", "2a", 0.12, 0.2872, 0.1352], ["C", "2a", 0.2216, 0.1964, 0.8919], ["C", "2a", 0.3192, 0.2371, 0.1228], ["C", "2a", 0.3714, 0.1898, 0.0029], ["C", "2a", 0.3964, 0.6041, 0.7204], ["C", "2a", 0.4344, 0.8801, 0.7006], ["O", "2a", 0.1212, 0.6124, 0.3226], ["O", "2a", 0.1305, 0.926, 0.3008], ["O", "2a", 0.3654, 0.7471, 0.1996], ["N", "2a", 0.2447, 0.6598, 0.6324], ["N", "2a", 0.2676, 0.834, 0.6203], ["N", "2a", 0.4815, 0.2391, 0.2333], ["H", "2a", 0.0849, 0.3222, 0.2303], ["H", "2a", 0.1864, 0.8317, 0.97], ["H", "2a", 0.2605, 0.1658, 0.7968], ["H", "2a", 0.4281, 0.4719, 0.7501], ["H", "2a", 0.4983, 1.0087, 0.7141], ["H", "2a", 0.4717, 0.6528, 0.0049], ["S", "2a", 0.1647, 0.7585, 0.2416], ["Cl", "2a", 0.2594, 0.2591, 0.5162]], "relaxed_in": "r²SCAN+rVV10", "starting_structure": "a measured one from the Crystallography Open Database"}, "ground_state": {"method": "r²SCAN+rVV10", "program": "dft", "energy_above_hull_meV_per_atom": 251, "magnetic_order": "none"}, "notes_on_the_results": {"notes": ["By Löwdin's projections, Cl's p orbital along the axis of Vzz holds 1.96 electrons, and the two across it 1.87 each on average. These counts move charge from anions to cations, so they compare only between sites with like neighbours, and to about 0.03 electron. In our tests an imbalance of under 0.2 electron followed the gradient poorly.", "Where the asymmetry is near 1, Vzz's sign and axis say little."]}, "run_times": {"this_property": ["r²SCAN+rVV10 single point with electric field gradients (46 atoms, 90 k-points): 31 s on 16 vCPUs (AMD EPYC).", "r²SCAN+rVV10 single point (46 atoms, 90 k-points): 59 s on 16 vCPUs (AMD EPYC).", "Together these used 24 vCPU-minutes."]}}